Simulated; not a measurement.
{"formula": "Cs2HgSiF6", "space_group": "Fm-3m", "property": "spin–orbit splittings at the band edges", "method": {"name": "r²SCAN with spin–orbit coupling", "program": "dft", "known_error": "In our tests on 11 semiconductors with no atom heavier than tellurium, r²SCAN's split-off energies were typically 5% under the measured ones (in Carrier and Wei, arXiv:cond-mat/0403409), while its gaps are usually too narrow, and its spin splittings have had only one test against measurement (Sakano et al., arXiv:1205.3005)."}, "notes": ["The bands, and so the gap, were made self-consistent with spin–orbit coupling, with no atom moved.", "The crystal has an inversion, which with time reversal keeps every level twofold, so no band's spins are split.", "Coordinates of k are in the reciprocal axes of the conventional cell.", "The remaining notes are on the crystal's structure and ground state.", "The gap of a halide in r²SCAN is typically 25 to 35% too narrow, by our tests.", "With spin–orbit coupling a gap in r²SCAN is usually too narrow, so it needn't be nearer the real one than the gap without."], "values": {"r²SCAN_gap_without_the_coupling_eV": 5.21, "r²SCAN_gap_with_the_coupling_eV": 5.02, "valence_top_at": "X", "conduction_bottom_at": "near k = (0.5, 0, 0)", "valence_spin_splitting_meV": 0, "valence_spin_splitting_coefficient_α_eV_Å": 0, "conduction_spin_splitting_meV": 0, "conduction_spin_splitting_coefficient_α_eV_Å": 0}, "structure": {"cell": {"a": 9.345}, "sites": [["Cs", "8c", 0.25, 0.25, 0.25], ["Hg", "4a", 0, 0, 0], ["Si", "4b", 0.5, 0.5, 0.5], ["F", "24e", 0.3184, 0, 0]], "relaxed_in": "r²SCAN", "starting_structure": "a calculated one from the Alexandria database"}, "ground_state": {"method": "r²SCAN", "program": "dft", "energy_above_hull_meV_per_atom": 72, "magnetic_order": "none"}, "notes_on_the_results": {"notes": ["Without the coupling, neither edge is a threefold level that lies clear of the other bands, so no split-off energy is given."]}, "run_times": {"this_property": ["r²SCAN+SOC single point with band energies (10 atoms, 4×4×4 k-mesh, with a search for the band edges over many further k-points): 8 s on 16 vCPUs (Intel Xeon)."]}}